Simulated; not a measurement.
{"material": "amorphous SiO₂/largely crystalline HfO₂ with an oxide layer of 50% Sc and 50% Tc", "family": "dipole layers between amorphous silica and largely crystalline hafnia", "design": {"dopant": "Sc", "codopant": "Tc", "share": 50}, "added_cations_1e14_per_cm2": {"Sc": 3.63, "Tc": 3.63}, "method": "Learned potentials made this structure. NEP89 quenched the two films, and PET-MAD relaxed them, and then, with every mass set to 25 u, melted the middle of the stack at 5000 K, held it at 3200 K for 4.5 ps, cooled it to 1400 K in 9 ps and then to 100 K, and relaxed it. r²SCAN at 500 eV (PAW, Γ point, dipole correction) then relaxed it for up to 12 steps, towards 0.12 eV/Å. Atoms tagged 0 stayed where the potentials put them, and those tagged 2 moved as one body. The undoped stacks' and crystalline oxides' values were calculated beforehand in the DFT code, with the same PAW files. A threshold shift is the vacuum step of a blank, which is the same stack with a layer of HfO₂, less this stack's. In trials with Tc alone, no chain of bonds joined the silica to the hafnia in 8 of 11 cells. The shift of such a cell is that of two separate faces with the oxide between them, and not of a bonded gate stack.", "check_against_measurements": "This method missed its check: for six elements, differences between mean shifts were 0.32 V off, where 0.25 was allowed and predicting no change gives 0.44. That supports a large change's direction, and not its size. The other quantities are unchecked. Measured with Sc alone, in other stacks: −0.05 V for a whole film of its oxide, with fixed charge taken out (Adachi et al., ECS Transactions 11(4), 157, 2007). No measured shift was compared for Tc.", "limits": "There is no silicon channel, gate metal or fixed charge, and the layer was put at the interface by hand. The potentials have no explicit long-range electrostatics. PET-MAD's energies favour large dipoles more than r²SCAN's do, so it probably exaggerates differences between layers. The slab's free faces can set its gap. The melt's height is fixed by an assumed volume for each oxide, which the added thickness mostly repeats.", "note": "This is one small glass. Its step scatters from glass to glass by 0.6 to 1.2 V, depending on the layer, so only the mean of many is a prediction. A state's shares are as the DFT code divides it among the atoms, and another division would give other shares.", "zero_of_the_shifts": "The blank only adds HfO₂ to HfO₂, which should shift nothing, yet its vacuum step lies 0.26 ± 0.05 V from that of the stack with no layer, for an unknown cause. So the zero of these shifts is unsure by about that much, and those from the blank were mostly more negative than the measured ones. This layer's mean shift is negative from the blank and positive from the stack with no layer, so the calculation doesn't show which way it moves a threshold.", "threshold_shift_of_all_cells_V": {"mean": -0.241, "standard_error": 0.084, "cells": 105, "mean_from_the_stack_with_no_layer": 0.039}, "r2SCAN": {"vacuum_step_hafnia_less_silica_eV": -1.468, "slab_gap_eV": 0.57, "highest_filled_state_shares": {"Si": 0.0, "O": 0.96, "Hf": 0.04, "Sc": 0.0, "Tc": 0.0}, "lowest_empty_state_shares": {"Si": 0.0, "O": 0.47, "Hf": 0.03, "Sc": 0.0, "Tc": 0.5}, "threshold_shift_V": -0.327, "largest_force_left_eV_per_angstrom": 0.087, "dopants": {"Sc": {"effective_coordination_number": 4.56, "oxygen_bond_angstrom": 2.055, "share_of_its_oxygens_on_Si": 0.05, "share_of_its_oxygens_on_Hf": 0.79}, "Tc": {"effective_coordination_number": 4.05, "oxygen_bond_angstrom": 1.727, "share_of_its_oxygens_on_Si": 0.06, "share_of_its_oxygens_on_Hf": 0.41}}, "Si_O_Si_bridges": 45, "oxygens_on_one_Si": 6, "O_O_bonds": 0}, "structure_from_the_learned_potentials": {"cell_angstrom": [10.5, 10.5, 31.0], "elements": "Si O O Si O O Si O O O O O O O O O O O Si Si O Si O O O O Si Si O O Si O O Si Si O Si O Si Si O O O O Si Si O O O O O O O Si Si O O O Si Si Si O O Si O O O Si O O O Si O O O O Hf O O O O Hf O O O O Hf O O O O O O Hf O Hf O O Hf O O O O Hf Hf Hf Hf Hf O Hf Hf Hf Hf O Hf Hf Hf O Hf O O O O Hf O Hf O O O O O O O O O O Hf O O Hf O Hf O O O O Sc O Sc O O Sc O O Tc O O O Tc O Tc O O O Tc O O O Sc O O O", "tags": "0010011010001101100100001001101110110010011110000110110111001001011101011112112111121122221212222122122211212111212211221112211122121222112221121111111111111111111111111111", "positions_angstrom": [[9.808, 4.388, 6.283], [6.827, 3.411, 8.076], [8.819, 6.361, 12.244], [0.954, 9.727, 6.73], [6.502, 7.398, 5.734], [5.962, 3.105, 15.316], [3.088, 4.573, 9.534], [2.878, 5.903, 8.639], [8.518, 7.612, 10.056], [0.759, 0.532, 5.744], [5.803, 4.938, 6.286], [9.678, 7.114, 7.738], [5.977, 6.282, 12.304], [5.946, 2.042, 10.101], [9.866, 4.404, 7.897], [2.904, 8.1, 9.789], [7.993, 1.698, 17.062], [4.779, 7.23, 7.571], [6.358, 0.833, 6.718], [8.646, 0.207, 11.481], [8.28, 4.0, 5.888], [10.03, 7.358, 6.175], [0.396, 3.266, 5.79], [7.738, 0.859, 7.617], [5.118, 6.922, 9.982], [0.888, 8.255, 6.049], [6.811, 3.658, 6.48], [9.674, 6.903, 10.967], [2.224, 9.846, 11.5], [4.859, 0.7, 7.434], [0.034, 4.259, 9.381], [2.498, 7.451, 12.576], [5.995, 2.825, 12.699], [3.263, 0.778, 7.868], [5.83, 3.438, 9.33], [3.739, 4.999, 11.008], [3.914, 7.117, 8.914], [10.159, 9.804, 7.752], [5.82, 1.584, 11.64], [6.037, 6.415, 6.929], [4.265, 3.652, 8.895], [0.344, 3.294, 12.973], [6.266, 4.598, 10.365], [1.634, 3.913, 9.428], [5.257, 5.698, 11.007], [0.844, 1.93, 6.595], [7.196, 6.24, 8.088], [6.655, 10.052, 5.737], [10.175, 5.834, 5.608], [1.774, 1.87, 11.337], [10.227, 5.615, 10.168], [2.39, 1.992, 7.158], [0.461, 7.88, 11.061], [2.894, 0.736, 11.045], [7.415, 8.677, 6.131], [8.859, 9.392, 12.361], [10.001, 3.051, 10.339], [3.223, 0.829, 9.465], [9.21, 0.554, 8.264], [8.287, 7.394, 8.506], [0.276, 2.418, 11.625], [6.299, 2.237, 5.873], [8.869, 8.301, 5.487], [2.064, 8.241, 11.23], [10.222, 1.77, 7.795], [7.347, 4.894, 13.888], [7.092, 0.609, 11.826], [6.896, 3.363, 13.929], [7.6, 8.695, 7.774], [8.965, 0.302, 9.867], [2.43, 9.941, 7.398], [7.406, 6.321, 13.098], [6.479, 0.13, 21.755], [2.601, 8.961, 18.169], [6.208, 5.403, 21.769], [6.307, 9.022, 25.502], [6.473, 4.508, 19.928], [1.117, 8.307, 20.32], [2.809, 9.024, 25.504], [8.212, 3.312, 19.831], [0.908, 3.298, 19.993], [8.881, 8.92, 14.336], [8.032, 8.446, 20.303], [4.553, 6.619, 23.499], [6.094, 0.321, 15.655], [4.318, 0.974, 11.836], [4.552, 2.621, 25.076], [9.805, 6.583, 25.46], [1.055, 9.344, 23.69], [2.805, 3.77, 25.513], [9.486, 0.294, 15.118], [6.303, 1.328, 25.446], [1.622, 5.785, 19.001], [2.806, 10.459, 23.97], [1.048, 1.373, 23.491], [6.307, 10.459, 23.974], [4.551, 1.368, 23.49], [7.444, 6.041, 19.195], [9.806, 10.463, 23.976], [9.807, 9.026, 25.508], [1.423, 6.334, 16.322], [4.556, 9.342, 23.684], [8.056, 1.372, 23.494], [4.557, 7.875, 25.08], [1.199, 1.633, 21.383], [8.034, 1.531, 21.198], [1.053, 2.621, 25.08], [2.706, 9.583, 20.022], [6.3, 3.77, 25.503], [6.068, 9.319, 20.201], [4.47, 6.372, 21.473], [10.108, 2.177, 14.468], [8.058, 7.875, 25.081], [2.835, 5.357, 21.766], [6.304, 5.21, 23.979], [2.804, 5.21, 23.986], [2.748, 4.317, 19.798], [6.396, 8.954, 18.325], [1.056, 7.877, 25.085], [9.803, 1.33, 25.451], [9.849, 8.565, 18.347], [2.733, 0.188, 21.871], [7.012, 6.558, 16.579], [9.805, 5.213, 23.987], [8.059, 6.621, 23.498], [1.117, 4.573, 17.178], [8.578, 0.46, 19.566], [9.775, 2.666, 21.509], [8.056, 4.095, 23.693], [8.059, 9.344, 23.688], [3.002, 2.614, 20.978], [2.806, 6.582, 25.457], [6.215, 2.612, 20.922], [2.801, 1.328, 25.441], [1.054, 4.096, 23.698], [6.308, 6.579, 25.451], [7.898, 7.735, 18.188], [8.336, 8.877, 16.389], [4.551, 4.092, 23.688], [8.054, 2.624, 25.08], [9.803, 3.772, 25.513], [9.844, 9.395, 20.302], [4.439, 8.192, 20.685], [1.051, 6.624, 23.503], [5.896, 4.295, 17.777], [4.542, 0.141, 19.88], [1.788, 7.31, 14.445], [9.919, 4.612, 18.457], [4.607, 1.461, 21.4], [9.755, 1.238, 12.158], [0.042, 7.976, 14.369], [9.211, 10.433, 17.123], [1.051, 0.363, 19.871], [9.772, 0.146, 21.883], [6.363, 1.753, 16.477], [1.571, 1.003, 14.588], [0.233, 3.277, 15.95], [4.678, 5.475, 15.377], [5.5, 5.738, 16.831], [3.428, 0.896, 16.552], [2.122, 0.071, 15.934], [0.796, 0.141, 17.05], [8.182, 2.487, 14.229], [9.767, 5.428, 21.249], [9.797, 4.136, 20.181], [2.702, 3.701, 17.886], [7.433, 7.571, 14.074], [4.522, 6.756, 17.735], [1.252, 7.582, 18.263], [5.406, 1.748, 17.839], [4.565, 5.149, 19.82], [2.609, 9.019, 15.307]]}, "structure_after_r2SCAN": {"cell_angstrom": [10.5, 10.5, 31.0], "elements": "Si O O Si O O Si O O O O O O O O O O O Si Si O Si O O O O Si Si O O Si O O Si Si O Si O Si Si O O O O Si Si O O O O O O O Si Si O O O Si Si Si O O Si O O O Si O O O Si O O O O Hf O O O O Hf O O O O Hf O O O O O O Hf O Hf O O Hf O O O O Hf Hf Hf Hf Hf O Hf Hf Hf Hf O Hf Hf Hf O Hf O O O O Hf O Hf O O O O O O O O O O Hf O O Hf O Hf O O O O Sc O Sc O O Sc O O Tc O O O Tc O Tc O O O Tc O O O Sc O O O", "tags": "0010011010001101100100001001101110110010011110000110110111001001011101011112112111121122221212222122122211212111212211221112211122121222112221121111111111111111111111111111", "positions_angstrom": [[9.808, 4.388, 6.283], [6.827, 3.411, 8.076], [8.859, 6.324, 12.208], [0.954, 9.727, 6.73], [6.502, 7.398, 5.734], [6.09, 2.968, 15.254], [3.088, 4.567, 9.527], [2.878, 5.903, 8.639], [8.531, 7.601, 10.054], [0.759, 0.532, 5.744], [5.803, 4.938, 6.286], [9.678, 7.114, 7.738], [6.006, 6.228, 12.314], [5.952, 2.02, 10.075], [9.866, 4.404, 7.897], [2.905, 8.146, 9.712], [8.275, 1.606, 16.885], [4.779, 7.23, 7.571], [6.358, 0.833, 6.718], [8.675, 0.188, 11.461], [8.28, 4.0, 5.888], [10.03, 7.358, 6.175], [0.396, 3.266, 5.79], [7.738, 0.859, 7.617], [5.088, 6.911, 10.014], [0.888, 8.255, 6.049], [6.811, 3.658, 6.48], [9.706, 6.898, 10.941], [2.246, 9.84, 11.495], [4.859, 0.7, 7.434], [0.047, 4.257, 9.362], [2.588, 7.392, 12.423], [6.064, 2.796, 12.647], [3.263, 0.778, 7.868], [5.828, 3.426, 9.323], [3.74, 4.965, 11.008], [3.914, 7.117, 8.914], [10.159, 9.804, 7.752], [5.849, 1.548, 11.607], [6.037, 6.415, 6.929], [4.265, 3.652, 8.895], [0.376, 3.297, 12.91], [6.264, 4.584, 10.358], [1.641, 3.897, 9.407], [5.254, 5.671, 11.017], [0.844, 1.93, 6.595], [7.196, 6.24, 8.088], [6.655, 10.052, 5.737], [10.175, 5.834, 5.608], [1.8, 1.863, 11.297], [10.284, 5.618, 10.153], [2.39, 1.992, 7.158], [0.481, 7.894, 11.028], [2.921, 0.725, 11.034], [7.415, 8.677, 6.131], [8.91, 9.362, 12.315], [10.0, 3.05, 10.313], [3.251, 0.816, 9.463], [9.21, 0.554, 8.264], [8.287, 7.394, 8.506], [0.304, 2.41, 11.569], [6.299, 2.237, 5.873], [8.869, 8.301, 5.487], [2.086, 8.251, 11.151], [10.222, 1.77, 7.795], [7.45, 4.821, 13.846], [7.12, 0.574, 11.804], [6.995, 3.291, 13.864], [7.6, 8.695, 7.774], [8.975, 0.289, 9.858], [2.43, 9.941, 7.398], [7.456, 6.263, 13.069], [6.712, 0.057, 21.542], [2.849, 8.845, 17.999], [6.445, 5.355, 21.538], [6.534, 8.962, 25.284], [6.684, 4.415, 19.734], [1.364, 8.177, 20.134], [3.036, 8.965, 25.286], [8.42, 3.151, 19.524], [1.093, 3.167, 19.705], [8.981, 8.837, 14.266], [8.246, 8.353, 20.069], [4.78, 6.559, 23.281], [6.423, 0.155, 15.469], [4.343, 0.956, 11.833], [4.779, 2.561, 24.858], [10.032, 6.523, 25.242], [1.282, 9.284, 23.472], [3.032, 3.71, 25.295], [9.715, 0.186, 15.01], [6.53, 1.268, 25.228], [1.803, 5.652, 18.784], [3.033, 10.399, 23.752], [1.275, 1.313, 23.272], [6.534, 10.4, 23.755], [4.778, 1.309, 23.272], [7.827, 5.83, 18.979], [10.034, 10.403, 23.758], [10.034, 8.967, 25.29], [1.691, 6.253, 16.121], [4.783, 9.282, 23.466], [8.283, 1.312, 23.276], [4.784, 7.815, 24.862], [1.393, 1.526, 21.165], [8.267, 1.403, 20.992], [1.28, 2.561, 24.862], [2.93, 9.474, 19.835], [6.527, 3.71, 25.285], [6.242, 9.224, 20.007], [4.684, 6.284, 21.277], [10.21, 2.106, 14.374], [8.285, 7.816, 24.863], [3.038, 5.284, 21.547], [6.531, 5.15, 23.761], [3.031, 5.151, 23.768], [2.962, 4.23, 19.621], [6.49, 8.681, 18.177], [1.283, 7.817, 24.867], [10.03, 1.271, 25.233], [10.119, 8.487, 18.156], [2.955, 0.126, 21.651], [7.064, 6.506, 16.481], [10.032, 5.153, 23.769], [8.286, 6.561, 23.28], [1.432, 4.485, 16.954], [8.831, 0.343, 19.349], [9.984, 2.594, 21.28], [8.283, 4.035, 23.475], [8.286, 9.284, 23.47], [3.187, 2.535, 20.782], [3.033, 6.522, 25.238], [6.459, 2.549, 20.739], [3.028, 1.268, 25.223], [1.282, 4.037, 23.48], [6.536, 6.52, 25.233], [8.104, 7.627, 18.038], [8.509, 8.835, 16.324], [4.778, 4.032, 23.47], [8.281, 2.564, 24.862], [10.03, 3.712, 25.294], [10.098, 9.257, 20.12], [4.628, 8.113, 20.527], [1.278, 6.564, 23.284], [6.073, 4.227, 17.626], [4.766, 0.053, 19.683], [1.908, 7.26, 14.274], [10.186, 4.594, 18.222], [4.82, 1.396, 21.194], [9.804, 1.215, 12.123], [0.131, 7.868, 14.287], [9.522, 10.347, 17.022], [1.251, 0.238, 19.667], [9.999, 0.066, 21.66], [6.636, 1.584, 16.313], [1.727, 1.021, 14.298], [0.427, 3.163, 15.852], [4.83, 5.315, 15.176], [5.575, 5.63, 16.66], [3.741, 0.891, 16.13], [2.358, 0.11, 15.618], [1.142, 0.156, 16.848], [8.263, 2.383, 14.173], [9.899, 5.245, 20.969], [9.963, 3.987, 19.851], [2.998, 3.622, 17.699], [7.503, 7.509, 14.051], [4.513, 6.59, 17.531], [1.494, 7.493, 18.052], [5.703, 1.535, 17.69], [4.78, 5.056, 19.641], [2.732, 9.011, 15.053]]}, "run_times": ["melt and quench of 2 cells with the learned potential PET-MAD, 64 runs (172 atoms): 2,296 to 7,483 s each on 4 vCPUs (AMD EPYC, Intel Xeon).", "r²SCAN relaxation, 128 runs (172 atoms): 174 to 1,281 s each on 16 vCPUs (AMD EPYC, Intel Xeon).", "HSE06 single point, 4 runs (172 atoms): 741 to 2,002 s each on 16 vCPUs (AMD EPYC, Intel Xeon)."]}